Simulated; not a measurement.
{"formula": "LiMg4Ru2H13", "space_group": "P6_3/mmc", "property": "electronic permittivity and Born charges", "method": {"name": "HSE06 perturbation theory, with the ions held, on the structure from r²SCAN", "program": "dft", "known_error": "In our tests of HSE06 on 19 crystals without moments, the electronic permittivity was typically 2% from the measured one, and at worst 35% too low."}, "notes": ["Those differ slightly, which adds to the error of any difference between the runs, and can by itself fail a check.", "The indices and the reflectance, at normal incidence, hold well below the gap and above the vibrations, and the polarisability is by Clausius and Mossotti's relation. A single permittivity is a mean over directions, and the single index and the reflectance follow from the mean electronic permittivity. The principal indices are listed lowest first, and the birefringence is their spread.", "Tensors have x along a and y in the plane of a and b, and a Born tensor is that of the atom at its site's listed position, with a row for each direction of the field. An element's sites are numbered in the structure's order.", "The remaining notes are on the crystal's structure and ground state.", "The gap in r²SCAN is typically 20 to 30% too narrow, by our tests."], "caution": "Some of these results are doubtful; see the notes after them.", "structure": {"cell": {"a": 4.673, "c": 18.259}, "sites": [["Li", "2c", "1/3", "2/3", 0.25], ["Mg", "4e", 0, 0, 0.149], ["Mg", "4f", "1/3", "2/3", 0.5526], ["Ru", "4f", "1/3", "2/3", 0.1044], ["H", "2b", 0, 0, 0.25], ["H", "12k", 0.1653, 0.3306, 0.0515], ["H", "12k", 0.5007, 1.0014, 0.6596]], "relaxed_in": "r²SCAN", "starting_structure": "a calculated one from the Materials Cloud three-dimensional crystals database, as copied in the data set Massive Atomic Diversity"}, "values": {"electronic_permittivity": 4.2, "refractive_index": 2.05, "principal_refractive_indices": [1.976, 2.085, 2.085], "birefringence": 0.109, "reflectance_below_the_gap": 0.118, "electronic_polarisability_Å3_per_formula_unit": 21.3, "electronic_permittivity_tensor": [[4.35, 0, 0], [0, 4.35, 0], [0, 0, 3.9]], "born_charges_e": [{"site": "Li", "mean": 1.11, "tensor": [[0.81, 0, 0], [0, 0.81, 0], [0, 0, 1.7]]}, {"site": "Mg1", "mean": 2.04, "tensor": [[2.21, 0, 0], [0, 2.21, 0], [0, 0, 1.69]]}, {"site": "Mg2", "mean": 2.06, "tensor": [[2.18, 0, 0], [0, 2.18, 0], [0, 0, 1.81]]}, {"site": "Ru", "mean": -2.97, "tensor": [[-3.23, 0, 0], [0, -3.23, 0], [0, 0, -2.46]]}, {"site": "H1", "mean": -1.03, "tensor": [[-0.79, 0, 0], [0, -0.79, 0], [0, 0, -1.52]]}, {"site": "H2", "mean": -0.18, "tensor": [[0.09, 0, 0], [0, -0.49, -0.38], [0, -0.31, -0.15]]}, {"site": "H3", "mean": -0.21, "tensor": [[0.08, 0, 0], [0, -0.47, 0.45], [0, 0.33, -0.23]]}]}, "ground_state": {"method": "r²SCAN", "program": "dft", "energy_above_hull_meV_per_atom": 0, "magnetic_order": "none"}, "notes_on_the_results": {"notes": ["The field's k-mesh was a little too coarse. So HSE06's response is corrected by two thirds of the change that r²SCAN shows from that mesh to a converged one, since HSE06's electronic permittivity changed by about that share in our tests. Uncorrected, the mean electronic permittivity is 4.15.", "The structure's stability wasn't tested in HSE06. In r²SCAN a vibration at Γ is imaginary, at 175i cm⁻¹."]}, "run_times": {"this_property": ["HSE06 single point (40 atoms, 9 k-points): 7 s on 16 vCPUs (Intel Xeon).", "HSE06 DFPT permittivity and Born charges with their ground state (40 atoms, 9 k-points): 3.6 min on 16 vCPUs (Intel Xeon).", "r²SCAN DFPT permittivity and Born charges with their ground state (40 atoms, 9 k-points): 15 s on 16 vCPUs (AMD EPYC).", "r²SCAN DFPT permittivity and Born charges with their ground state (40 atoms, 50 k-points, further k-points of its own for the field's response): 17 s on 16 vCPUs (AMD EPYC).", "Together these used 69 vCPU-minutes."]}}